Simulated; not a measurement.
{"formula": "Ni31Si12", "space_group": "P321", "property": "relaxed structure and ground state", "method": {"name": "r²SCANh", "program": "dft", "in_general": "The crystal is relaxed with density functional theory in a plane-wave PAW code, using r²SCANh, a hybrid of r²SCAN with a tenth of exact exchange, with spin. DFT starts from a learned potential's guess (PET-MAD or PET-OMat) where that lies near the starting structure, and from the starting structure too where the guess goes far. A few collinear magnetic orders are tried wherever a moment survives, and the relaxation keeps the starting symmetry unless such an order lowers it. All this is at 0 K, for perfectly ordered crystals, without zero-point energy, spin–orbit coupling, a Hubbard U or long-range dispersion forces. Here r²SCAN relaxes each crystal first and searches its magnetic orders. r²SCANh then relaxes it again on a coarser k-mesh, and its energy is corrected to the usual mesh by the change that r²SCAN shows between the two. That leaves an error of about 2 meV per atom in an insulator, and up to 20 in a metal. Where both functionals give a crystal no moments and a gap of over 0.15 eV, and r²SCAN shows that the coarser mesh displaces its structure, that is corrected in the same way.", "caveats": ["Elemental Ni's magnetic order and energy are in doubt, since its d orbitals have several states. In our tests in HSE06, a ferromagnet of lower symmetry lay 0.05 eV per atom below the cubic one that was compared."]}, "notes": ["r²SCANh began from r²SCAN's result, and ran on a coarser k-mesh. Its energy is corrected to the usual mesh by the change that r²SCAN shows between the two, which in a metal leaves it uncertain by 5 to 20 meV per atom.", "Elemental Ni's magnetic order and energy are in doubt, since its d orbitals have several states. In our tests in HSE06, a ferromagnet of lower symmetry lay 0.05 eV per atom below the cubic one that was compared."], "values": {"volume_Å3_per_atom": 10.53, "density_g_per_cm3": 7.91, "formation_energy_eV_per_atom": -0.472, "band_gap_eV": 0.0, "magnetic_order": "none"}, "structure": {"cell": {"a": 6.559, "c": 12.15}, "sites": [["Ni", "1a", 0, 0, 0], ["Ni", "2c", 0, 0, 0.4029], ["Ni", "2d", "1/3", "2/3", 0.0639], ["Ni", "2d", "1/3", "2/3", 0.5745], ["Ni", "6g", 0.0364, 0.3587, 0.1942], ["Ni", "6g", 0.0386, 0.7029, 0.6976], ["Ni", "6g", 0.0615, 0.6926, 0.9036], ["Ni", "6g", 0.0815, 0.4141, 0.4051], ["Si", "2c", 0, 0, 0.2077], ["Si", "2d", "1/3", "2/3", 0.2742], ["Si", "2d", "1/3", "2/3", 0.7762], ["Si", "3e", 0.3507, 0, 0], ["Si", "3f", 0.6815, 0, 0.5]], "relaxed_in": "r²SCANh", "starting_structure": "a measured one from the Crystallography Open Database", "before_relaxation": {"space_group": "P321", "cell": {"a": 6.671, "c": 12.288}, "sites": [["Ni", "1a", 0, 0, 0], ["Ni", "2c", 0, 0, 0.4049], ["Ni", "2d", "1/3", "2/3", 0.0667], ["Ni", "2d", "1/3", "2/3", 0.5717], ["Ni", "6g", 0.034, 0.358, 0.1935], ["Ni", "6g", 0.038, 0.702, 0.6983], ["Ni", "6g", 0.064, 0.691, 0.9046], ["Ni", "6g", 0.079, 0.413, 0.4036], ["Si", "2c", 0, 0, 0.213], ["Si", "2d", "1/3", "2/3", 0.274], ["Si", "2d", "1/3", "2/3", 0.775], ["Si", "3e", 0.349, 0, 0], ["Si", "3f", 0.682, 0, 0.5]]}}, "measured": ["Measured at an unlisted temperature: a = 6.671 Å and c = 12.288 Å (Frank and Schubert, Acta Crystallographica B 27, 916, 1971; COD 2106046). The relaxed volume is 4.4% smaller. In the measured cell, the relaxed fractional coordinates put every atom within 0.07 Å of its measured place."], "notes_on_the_results": {"notes": ["Relaxed Ni₃₁Si₁₂: space group P321, 43 atoms in the primitive cell, 10.53 Å³ per atom, 7.91 g/cm³", "Neighbours: Ni1 has 5 Si (3 at 2.30 and 2 at 2.52 Å) and 6 Ni at 2.53 Å. Ni2 has 7 Ni (1 at 2.36, 3 at 2.42 and 3 at 2.49 Å) and 4 Si (1 at 2.37 and 3 at 2.40 Å). Ni3 has 4 Si (3 at 2.27 and 1 at 2.55 Å) and 9 Ni (3 at 2.51, 3 at 2.54 and 3 at 2.70 Å). Ni4 has 4 Si (3 at 2.41 and 1 at 2.45 Å) and 9 Ni (3 at 2.51, 3 at 2.55 and 3 at 2.64 Å). Ni5 has 4 Si (1 at 2.21, 1 at 2.25 and 2 at 2.37 Å) and 8 Ni at 2.43 to 2.65 Å [anticuboctahedron]. Ni6 has 4 Si at 2.27 to 2.46 Å and 9 Ni at 2.42 to 2.77 Å. Ni7 has 5 Si at 2.28 to 2.83 Å and 8 Ni at 2.43 to 2.70 Å. Ni8 has 3 Si (1 at 2.26, 1 at 2.30 and 1 at 2.37 Å) and 8 Ni at 2.48 to 2.77 Å. Si1 has 11 Ni at 2.25 to 2.62 Å. Si2 and Si3 have 10 Ni at 2.21 to 2.55 Å. Si4 has 11 Ni (9 at 2.27 to 2.38 and 2 at 2.83 Å). Si5 has 10 Ni at 2.26 to 2.41 Å. The shortest Si–Si distance is 3.41 Å.", "Formation energy: −0.472 eV per atom, from ferromagnetic fcc Ni (space group Fm-3m) and Si (space group Fd-3m).", "Magnetism: no moments. No lower state with moments came from a search in r²SCAN, or from a start with high spins in r²SCANh.", "r²SCAN had relaxed the crystal to 10.65 Å³ per atom.", "Band gap (r²SCANh): none, so it is a metal."]}, "run_times": {"this_calculation": ["The learned potential PET-OMat, first guess at the structure, which DFT may not use (43 atoms): 7 s on 4 vCPUs (AMD EPYC).", "r²SCAN single point, 5 runs (43 atoms): from 20 s (81 k-points, light settings) to 70 s (81 k-points, spin-polarised, light settings) on 16 vCPUs, summing to 3.8 min.", "r²SCAN single point (43 atoms, 18 k-points): 21 s on 4 vCPUs (AMD EPYC).", "r²SCAN relaxation (43 atoms, 108 k-points, 5 steps): 49 s on 16 vCPUs (Intel Xeon).", "r²SCANh single point, 3 runs (43 atoms, 18 k-points): from 7.3 min to 12 min (both of those: spin-polarised) on 32 vCPUs, summing to 26 min.", "r²SCANh relaxation (43 atoms, 18 k-points, 5 steps): 11 min on 32 vCPUs (AMD EPYC).", "Together these used 21 vCPU-hours."]}}